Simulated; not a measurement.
{"property": "XPS core-level shifts at a defect", "host": "rutile GeO₂", "formula": "GeO2", "space_group": "P4_2/mnm", "defect": "Sb on a site of Ge next to Si on a site of Ge", "symbol": "Sb_Ge–Si_Ge(+1)", "charge": 1, "series": ["Core-level shifts of Sb in rutile GeO₂", "Core-level shifts of Si in rutile GeO₂", "Core-level shifts of the host's atoms around a guest on a site of Ge next to Si on a site of Ge in rutile GeO₂"], "method": "Every value is calculated by DFT, and not measured, in the plane-wave PAW program VASP 6.6.1. The cell has 144 sites, on a lattice from r²SCAN in our DFT code, with one mean-value k-point, a cutoff of 410 eV, a finer grid for the density than usual and the PAW files Ge_d_GW, O, Sb_d_GW and Si_GW. The start is the lowest state of this charge in an earlier search of many sites, shapes and spins, in r²SCAN and HSE06. Its relaxation is in the meta-GGA r²SCAN, as a closed shell. That state's bonds, charges and core levels are used to choose at most three atoms, within 5.5 Å of the defect. On that structure, r²SCAN, the screened hybrid HSE06 and the GGA PBEsol give each one's binding energy as the difference of two total energies (ΔSCF), without and with a whole core hole. Its electron leaves the cell, the valence electrons relax, and the atoms and the other core electrons are held. The hole has no spin, and there is no spin–orbit coupling. Such an energy holds a constant of the PAW file, so only its shift is given, from a reference in the same supercell. Our own code aligns each cell with the perfect one by its far atoms' core levels, and takes out the potential of a charged defect's images, as Kumagai and Oba's point charges (Phys. Rev. B 89, 195205) in the crystal's calculated static permittivity. Bader charges are from critic2, with the smooth valence density summed in the whole density's basins, so they can differ from all-electron ones. The warm-ups start from neutral atoms' density, which in a charged cell draws a harmless warning from VASP's mixer (BRMIX).", "definitions": "A positive shift is to a higher binding energy. It's that between two peaks of one sample, with one Fermi level, in the limit of few defects. A defect that moves the Fermi level also moves all the peaks together, which isn't counted. A charged defect's own potential is counted, with no screening by free carriers or by a nearby defect of the other sign. The initial-state part is from the Kohn–Sham core level in the ground state, and the screening part is the rest, which is negative where the electrons screen the hole better than at the reference. The final state is the one that an SCF with a closed shell reached, and there are no satellites, widths or intensities. Few atoms lie beside a dilute defect, so a shift doesn't show that its peak could be seen. A small v is a vacancy.", "lab_check": "This method missed its lab check, whose mark was a mean miss of 25%. On 36 shifts of a host's atom with one or two known bonds changed, r²SCAN's mean miss was 0.63 eV, or 56% of the measured shifts' mean size (59% in HSE06 and 52% in PBEsol). Of the 34 that were measured at 0.3 eV or more, it gave 33 the right sign and 1 almost no shift, but it gave the smaller shift of Si–H in silicon the wrong sign. All are lines of O, C, Si, Ge or As, so no metal's line was checked, and none was measured at a lone defect in a bulk crystal. They are of the same bond at a surface, at an interface or in a film, where its strain, screening and charge differ. Our shift was too large in 13 of the 14 where our defect was charged (mostly O–H), and too small in 15 of the 22 where it was neutral. On 6 shifts between two forms of a guest, mostly in heavily doped or implanted samples, r²SCAN's mean miss was 2.55 eV (89%), with every sign right. Most of that miss is from two shifts in SiO₂ between forms of opposite charge, which it made about 2.5 times too large.", "known_error": "In our tests in r²SCAN, a cell about twice as large moved 35 shifts at 16 charged defects by a mean 0.02 eV (1.5% of their mean size) and at most 0.08, and 12 shifts at 6 neutral ones by a mean 0.04 eV (6%) and at most 0.15, at a deep defect in silicon. A cutoff of 600 eV with harder PAW files for the light elements moved 20 shifts by a mean 0.01 eV (0.7%). Like atoms' core levels in the perfect cells differ by up to 0.04 eV, and mostly by under 0.01, so a shift of under 0.1 eV means little. Searching 61 defects again, with three times the random moves, found a lower state at 7 of their 183 stable charges (4%).", "notes": ["In our tests on a few gas molecules, the frozen core of this PAW file for Si made Si 2p shifts about 10% larger than all-electron ΔSCF's in PySCF with bonds to F or Cl, and about 20% with bonds to O."], "lines": [{"line": "Sb 3d", "atom": "Sb1", "which": "the defect's own Sb", "neighbours_in_r²SCAN": "6 O at 1.95 to 1.96 Å", "Bader_charge_in_r²SCAN_e": 3.13, "against": "the line of Sb_Ge(+1) in the same crystal", "shift_eV": {"r²SCAN": 0.02, "HSE06": 0.02, "PBEsol": 0.03}, "agreement_between_methods": "The three methods agree that it's within 0.1 eV of zero. They span 0.01 eV.", "parts_in_r²SCAN_eV": {"initial_state": 0.02, "screening": 0.0}, "alignment_and_images_included_in_r²SCAN_eV": 0.01, "reference_sites_in_r²SCAN": [{"neighbours": "6 O at 1.95 to 1.96 Å", "Bader_charge_e": 3.13}]}, {"line": "Si 2p", "atom": "Si2", "which": "the defect's own Si", "neighbours_in_r²SCAN": "6 O at 1.76 to 1.85 Å", "Bader_charge_in_r²SCAN_e": 3.25, "against": "the line of Si_Ge(0) in the same crystal", "shift_eV": {"r²SCAN": 0.39, "HSE06": 0.39, "PBEsol": 0.37}, "agreement_between_methods": "The three methods agree on the sign. They span 0.02 eV, or 5% of their mean size.", "parts_in_r²SCAN_eV": {"initial_state": 0.38, "screening": 0.01}, "alignment_and_images_included_in_r²SCAN_eV": 0.36, "reference_sites_in_r²SCAN": [{"neighbours": "6 O at 1.79 to 1.85 Å", "Bader_charge_e": 3.25}]}, {"line": "O 1s", "atom": "O6", "which": "the O whose bonds the defect changes most, or one of several such, which is on or near a site of its own, 1.8 Å from the nearest part of the defect", "neighbours_in_r²SCAN": "1 Si at 1.81 Å, 1 Ge at 1.96 Å and 1 Sb at 1.96 Å", "Bader_charge_in_r²SCAN_e": -1.39, "against": "the line of O in the perfect crystal", "shift_eV": {"r²SCAN": 0.71, "HSE06": 0.7, "PBEsol": 0.67}, "agreement_between_methods": "The three methods agree on the sign. They span 0.04 eV, or 6% of their mean size.", "parts_in_r²SCAN_eV": {"initial_state": 0.64, "screening": 0.07}, "alignment_and_images_included_in_r²SCAN_eV": 0.39, "reference_sites_in_r²SCAN": [{"neighbours": "3 Ge at 1.88 to 1.91 Å", "Bader_charge_e": -1.29}]}], "structure_in_r²SCAN": {"shape": "One Sb lies on a 6-fold site of Ge, with 6 O at 1.95 to 1.96 Å. One Si lies on a 6-fold site of Ge, with 6 O at 1.76 to 1.85 Å. Those two atoms are 2.91 Å apart.", "largest_force_eV_per_Å": 0.02, "triplet_above_the_closed_shell_at_this_structure_and_k_point_eV": 3.25, "nearest_and_most_shifted_atoms": {"columns": "atom, x, y and z (Å from the defect's middle), Bader charge (e), and initial-state shift (eV; Ge 2p, O 1s, Sb 3d and Si 2p) from its own site in the perfect crystal, or for one of the defect's own atoms from its reference", "rows": ["Sb1 0.000 0.000 -1.454 +3.13 +0.02", "Si2 0.000 0.000 1.454 +3.25 +0.38", "O3 -0.832 0.832 2.762 -1.41 +0.23", "O4 0.833 -0.832 2.762 -1.41 +0.23", "O5 0.850 -0.849 0.097 -1.39 +0.64", "O6 -0.849 0.850 0.097 -1.39 +0.64", "O7 1.307 1.307 1.390 -1.39 +0.16", "O8 -1.307 -1.307 1.390 -1.39 +0.17", "O9 -1.381 -1.381 -1.484 -1.29 +0.80", "O10 1.381 1.381 -1.484 -1.29 +0.80", "O11 -0.874 0.874 -2.978 -1.28 +0.70", "O12 0.874 -0.874 -2.978 -1.28 +0.70", "Ge13 0.000 0.000 4.243 +2.58 +0.24", "Ge14 0.000 0.000 -4.419 +2.59 +0.38", "O15 -1.326 3.026 -1.480 -1.29 +0.37", "O16 1.326 -3.026 -1.480 -1.29 +0.37", "O17 -3.026 1.326 -1.480 -1.29 +0.37"]}, "references": {"Sb_Ge(+1)": "One Sb lies on a 6-fold site of Ge, with 6 O at 1.95 to 1.96 Å.", "Si_Ge(0)": "One Si lies on a 6-fold site of Ge, with 6 O at 1.79 to 1.85 Å."}, "primitive_cell_Å": ["0.0000 0.0000 2.8701", "4.4116 0.0000 0.0000", "0.0000 4.4116 0.0000"], "supercell_matrix": [[3, 0, 2], [-3, 2, 0], [-3, 0, 2]], "nearest_image_Å": 12.3}, "run_times": ["r²SCAN relaxation in VASP, with core levels and a triplet's single point, 3 runs (144 atoms): 933 to 1,313 s each on 16 vCPUs (AMD EPYC, Intel Xeon).", "r²SCAN relaxation of the perfect cell in VASP, with core levels (144 atoms): 446 s on 16 vCPUs (AMD EPYC).", "r²SCAN single point in VASP, and its Bader charges in critic2, 4 runs (144 atoms): 375 to 545 s each on 16 vCPUs (AMD EPYC, Intel Xeon).", "r²SCAN single points without a core hole and with each, in VASP, from a semilocal warm-up, 4 runs (144 atoms): 425 to 897 s each on 16 vCPUs (AMD EPYC, Intel Xeon).", "HSE06 single point without a core hole, in VASP, from a semilocal warm-up, 4 runs (144 atoms): 1,291 to 1,654 s each on 16 vCPUs (AMD EPYC, Intel Xeon).", "HSE06 single point with a core hole, in VASP, from a semilocal warm-up, 6 runs (144 atoms): 1,041 to 2,280 s each on 16 vCPUs (AMD EPYC, Intel Xeon).", "PBEsol single points without a core hole and with each, in VASP, from a semilocal warm-up, 4 runs (144 atoms): 307 to 762 s each on 16 vCPUs (AMD EPYC).", "PBEsol single point without a core hole, in VASP, from a semilocal warm-up (144 atoms): 263 s on 16 vCPUs (AMD EPYC)."]}